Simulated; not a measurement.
{"property": "local vibrational modes of a defect", "host": "bulk hexagonal BN", "formula": "BN", "defect": "an interstitial H paired with an interstitial H", "symbol": "H_i–H_i", "charge": "0", "space_group_of_the_host": "P6_3/mmc", "series": ["Local modes of an interstitial H paired with another defect, in bulk hexagonal BN", "Local modes of H_i–H_i in bulk hexagonal BN, by charge", "Local modes of H_i–H_i(0) across hosts"], "method": "Every value is calculated by DFT, and not measured, in the plane-wave PAW program VASP 6.6.1, and is in the meta-GGA r²SCAN unless it's under another method's name. The cell has 96 sites, on the measured lattice (Wyckoff, Crystal Structures, volume 1, 1963), with one mean-value k-point, a cutoff of 500 eV and the PAW files B_GW, H_GW and N_GW_new. Each run began with a rough one in PBEsol. The form and spin that it starts from were the lowest at this charge in HSE06, in a search of many sites, shapes and spins in our DFT code, on an earlier build, in which this charge is stable for some Fermi levels. That leaves out states whose carrier spreads into the host's bands. Such a search misses a lower form in about 4% of cases. r²SCAN relaxed that start, and moved each light atom (H#2 and H#1) by ±0.02 Å along three axes. The other force constants began as the perfect supercell's in r²SCAN, with guessed springs for new bonds. Those that a local mode needs were then calculated, by further moves along it, until at least 95% of it lay along calculated moves. That analysis is by our own code. To compare methods, the screened hybrid HSE06 and the GGAs PBEsol and RPBE were each set to relax the defect in that cell, and to move it there along the highest of those modes, up to three (only the highest of a degenerate set), allowing for a small change in their shape. All keep that one lattice. Each method's own would change its values. A stretch's anharmonic levels solve Schrödinger's equation on r²SCAN's curve along that mode alone. That leaves out its coupling to bends, rotation and the neighbours' own motion, which matters most for H between two atoms or in a strong hydrogen bond. There is no dispersion term, spin–orbit coupling, temperature or zero-point expansion of the lattice.", "lab_check": "For modes of H, r²SCAN passed a check against 43 measured lines, mostly stretches, in Si, Ge, III–V and II–VI compounds and oxides. Taking the anharmonic fundamental where one is given, it was 3.3% off on average and 12% at worst, and its changes between defects in one host were 15% off, with the right sign in all 61 that were over 3%. Ten of those stretches have only a harmonic value, which was 5% too high on average. With the same anharmonic shifts, HSE06 was about 4% off (mostly too high), PBEsol 6% (mostly too low) and RPBE 3%. Over both H and heavier atoms, 45 isotope shifts were 4.6% off. Most of the measured lines were read in abstracts, reviews and tables, and no mode in a gap of the host's bands was among them.", "known_error": "In 95 defects in oxides, nitrides and other crystals with wide gaps, a cell of about twice this size changed local modes by 0.5% on average and 2.6% at most, but for one that relaxed otherwise. A 2×2×2 k-mesh changed those of about 120 defects by 0.2% on average and 3% at most. Harder PAW files at 950 eV changed 115 defects' modes by 0.5% on average and 7% at most. Moving every atom changed three defects' by at most 0.2%. A mode near a band's edge can count as local in one cell and not in another, and one can be missed if it's weakly localised, above all in a gap, or if it lies mostly on a displaced neighbour. Under 1,000 cm⁻¹ HSE06's values, which come from its forces, are now and then rough. ", "definitions": "A local mode here lies outside the perfect crystal's phonon bands (over 1% above their top, or in a gap and 2.5% clear of them), and has at least 30% of its kinetic energy on the light atoms and their neighbours. The defect's other atoms may have modes of their own, which are given apart, and only where they were calculated and lie over 2% above the bands. The point group is that of the atoms within about 3 Å of the defect, to 0.05 Å. Modes that it makes degenerate are given as one, at their mean, since the cell's shape and its k-points can split them, and can lower the point group too. Wavenumbers are harmonic unless they're called anharmonic, and are for each element's commonest isotope. Whether a mode shows in infrared absorption or Raman scattering isn't calculated. A light atom's force constants and own wavenumbers are with every other atom held, along its three principal axes, and aren't lines of a spectrum. Its quartiles are those of the wavenumbers among which its kinetic energy along that axis is shared once all atoms move. Inside the host's bands these are rough, since they rest mostly on the perfect crystal's force constants, and are no sharp lines. A small v is a vacancy.", "notes": ["In its shape's description a list of an atom's neighbours stops at twelve, so more can lie within its range of lengths."], "structure_in_r²SCAN": {"shape": "One H lies between the sites, with 1 H at 0.73 Å, 5 N at 2.23 to 2.58 Å and 6 B at 2.24 to 2.65 Å. One H lies between the sites, with 1 H at 0.73 Å, 5 N at 2.23 to 2.58 Å and 6 B at 2.24 to 2.65 Å. Those two atoms are 0.73 Å apart.", "point_group": "within 0.15 Å of C2h", "atoms_Å": {"H#1": "0.000 0.000 0.000", "H#2": "-0.047 0.731 0.029"}, "largest_force_left_eV/Å": 0.002}, "electrons_in_r²SCAN": {"net_spin_μB": 0, "least_gap_within_one_spin_at_the_k_point_eV": 5.19, "energies_of_other_net_spins_above_it_unrelaxed_eV": {"2 μB": 5.15}}, "top_of_the_host's_phonon_bands_in_r²SCAN": "1541 cm⁻¹, from the force constants of a perfect cell of 168 sites. Those lack the long-range field of the longest longitudinal optical waves, which may lie higher, or in a gap. Without that field a gap among the optical bands can also close, and a mode in it then isn't listed.", "local_modes": [{"r²SCAN_wavenumber_cm⁻¹": 4455, "degeneracy": 1, "lies": "189% above the host's phonon bands", "motion": "It mainly stretches H#1–H#2.", "shares_of_its_kinetic_energy": {"H#1": 0.5, "H#2": 0.5}, "moves_for_a_longest_of_1": {"H#1": "0.06 -1.00 -0.04", "H#2": "-0.06 1.00 0.04"}, "changes_of_bonds_with_those_moves": {"H#1–H#2": 2.0}, "direction_of_H#2's_move": "88° from the c axis", "isotopes_in_r²SCAN": [{"change": "D in place of H at H#2 and H#1", "wavenumber_cm⁻¹": 3151, "shift_cm⁻¹": -1303.5, "ratio_of_H's_to_D's": 1.414}], "anharmonic_in_r²SCAN": {"fundamental_cm⁻¹": 4219, "change_from_the_harmonic_%": -5.3, "first_overtone_cm⁻¹": 8197, "fundamental_with_D_cm⁻¹": 3034, "ratio_of_H's_to_D's": 1.39, "change_in_H#1–H#2_in_Å_and_energy_in_eV": ["-0.312 4.297", "-0.156 0.654", "0.000 0.000", "0.156 0.326", "0.312 0.985", "0.468 1.708", "0.624 2.384"]}, "by_method_cm⁻¹": {"r²SCAN": 4455, "HSE06": 4477, "PBEsol": 4193, "RPBE": 4413}, "methods'_range_as_%_of_their_mean": 6.5}], "light_atoms_in_r²SCAN": [{"atom": "H#2", "neighbours_Å": {"H#1": 0.733}, "principal_axes": [{"axis": "0.06 -1.00 -0.04", "force_constant_eV/Å²": 37.2, "own_wavenumber_cm⁻¹": 3169}, {"axis": "-0.01 -0.04 1.00", "force_constant_eV/Å²": 2.7, "own_wavenumber_cm⁻¹": 854}, {"axis": "1.00 0.06 0.01", "force_constant_eV/Å²": 0.48, "own_wavenumber_cm⁻¹": 361}], "harmonic_zero_point_energy_saved_by_D_meV": 62}, {"atom": "H#1", "neighbours_Å": {"H#2": 0.733}, "principal_axes": [{"axis": "0.06 -1.00 -0.04", "force_constant_eV/Å²": 37.2, "own_wavenumber_cm⁻¹": 3169}, {"axis": "-0.01 -0.04 1.00", "force_constant_eV/Å²": 2.7, "own_wavenumber_cm⁻¹": 853}, {"axis": "1.00 0.06 0.01", "force_constant_eV/Å²": 0.48, "own_wavenumber_cm⁻¹": 361}], "harmonic_zero_point_energy_saved_by_D_meV": 62}], "bonds_by_method_Å": {"H#1–H#2": {"r²SCAN": 0.733, "HSE06": 0.735, "PBEsol": 0.757, "RPBE": 0.736}}, "host_crystal": {"primitive_cell_Å": ["2.5040 0.0000 0.0000", "-1.2520 2.1685 0.0000", "0.0000 0.0000 6.6610"], "supercell_matrices": {"96 sites": [[3, 0, 1], [-3, 0, 1], [-2, -4, -1]]}}, "run_times": ["r²SCAN relaxation, force constants and local modes, in VASP, in the small cell (98 atoms): 1,241 s on 16 vCPUs (Intel Xeon).", "HSE06 relaxation and displacements, in VASP, in the small cell (98 atoms): 1,498 s on 16 vCPUs (AMD EPYC).", "PBEsol relaxation and displacements, in VASP, in the small cell (98 atoms): 190 s on 16 vCPUs (AMD EPYC).", "RPBE relaxation and displacements, in VASP, in the small cell (98 atoms): 253 s on 16 vCPUs (AMD EPYC).", "r²SCAN single point at another spin, in VASP, in the small cell (98 atoms): 172 s on 16 vCPUs (AMD EPYC)."]}